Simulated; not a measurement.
{"formula": "BaAu2GaGe", "space_group": "I-4m2", "property": "Mössbauer parameters", "of": {"nucleus": "197Au"}, "method": {"name": "r²SCAN", "program": "dft", "known_error": "Those of linear gold(I) were 11 to 38% too small, and those of square-planar gold(III) up to 1.9 mm/s off, most of all where the measured one is near zero."}, "notes": ["Spin–orbit coupling is left out, which can move the gradients at and beside Au. In our tests it moved some heavy elements' by next to nothing, and Bi's in Bi₂Se₃ by over half.", "The line was fitted to shifts from −1.47 to +2.45 mm/s, so one outside that range may be further off."], "structure": {"cell": {"a": 4.625, "c": 10.854}, "sites": [["Ba", "2a", 0, 0, 0], ["Au", "4e", 0, 0, 0.3653], ["Ga", "2c", 0, 0.5, 0.25], ["Ge", "2d", 0, 0.5, 0.75]], "relaxed_in": "r²SCAN", "starting_structure": "a calculated one from the Alexandria database"}, "values": {"sites": {"Au": {"isomer_shift_mm_per_s": null, "quadrupole_splitting_mm_per_s": -0.85, "Vzz_1e21_V_per_m2": -7.7, "asymmetry": 0.46, "Vzz_axis": "at right angles to c"}}}, "ground_state": {"method": "r²SCAN", "program": "dft", "energy_above_hull_meV_per_atom": 38, "magnetic_order": "none"}, "notes_on_the_results": {"notes": ["The parameters are for atoms at rest. Velocities are for the γ ray of 77.3 keV. The splitting has the sign of eQVzz, for the ground level's tabulated quadrupole moment Q of +547 mb (Stone, IAEA, INDC(NDS)-0833, 2021).", "At Au the isomer shift comes out as +4.25 mm/s.", "By Löwdin's projections in the DFT code, Au's d orbitals hold 9.58 electrons, and dxy + dx²−y² − (dxz + dyz)/2 − dz² is +0.04, with z along the axis of Vzz. These counts move charge from anions to cations, so they compare only between sites with like neighbours, and to about 0.03 electron. A positive imbalance makes Vzz more positive, but uneven p orbitals, which aren't counted, often outweigh it.", "The isomer shift is against a source in Pt, from the density at the nucleus by a straight line that is fitted to the measured shifts of 12 sites. It misses those by nearly a fifth of their range, so the shift isn't given as a value."]}, "run_times": {"this_property": ["r²SCAN single point with electric field gradients (5 atoms, 3,888 k-points): 70 s on 4 vCPUs (Intel Xeon).", "r²SCAN single point with electric field gradients on a coarser k-mesh as a check (5 atoms, 1,600 k-points): 25 s on 4 vCPUs (Intel Xeon).", "r²SCAN single point (5 atoms, 864 k-points): 40 s on 4 vCPUs (Intel Xeon).", "Together these used 9.0 vCPU-minutes."]}}